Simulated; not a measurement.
{"formula": "IrSb3", "space_group": "Im-3", "property": "Mössbauer parameters", "of": {"nucleus": "193Ir"}, "method": {"name": "r²SCAN", "program": "dft", "known_error": "These runs use's own PAW data, which differ from the ground state's."}, "notes": ["Spin–orbit coupling is left out, which can move the gradients at and beside Ir and Sb. In our tests it moved some heavy elements' by next to nothing, and Bi's in Bi₂Se₃ by over half.", "The remaining notes are on the crystal's structure and ground state.", "The ground state's two gaps alone don't show whether spin–orbit coupling has inverted the bands."], "caution": "The crystal's structure or ground state is in some doubt; see the notes after the results.", "values": {"sites": {"Ir": {"isomer_shift_mm_per_s": -0.48, "quadrupole_splitting_mm_per_s": -0.56, "Vzz_1e21_V_per_m2": -3.64, "asymmetry": 0, "Vzz_axis": "along ⟨111⟩"}}}, "structure": {"cell": {"a": 9.327}, "sites": [["Ir", "8c", 0.25, 0.25, 0.25], ["Sb", "24g", 0, 0.1534, 0.3397]], "relaxed_in": "r²SCAN", "starting_structure": "a measured one from the Crystallography Open Database"}, "ground_state": {"method": "r²SCAN", "program": "dft", "energy_above_hull_meV_per_atom": 0, "magnetic_order": "none"}, "notes_on_the_results": {"notes": ["The parameters are for atoms at rest. Velocities are for the γ ray of 73 keV. The splitting has the sign of eQVzz, for the ground level's tabulated quadrupole moment Q of +751 mb (Stone, IAEA, INDC(NDS)-0833, 2021).", "By Löwdin's projections in the DFT code, Ir's d orbitals hold 8.17 electrons, and dxy + dx²−y² − (dxz + dyz)/2 − dz² is −0.07, with z along the axis of Vzz. These counts move charge from anions to cations, so they compare only between sites with like neighbours, and to about 0.03 electron. A positive imbalance makes Vzz more positive, but uneven p orbitals, which aren't counted, often outweigh it.", "The isomer shift is against Ir metal, from the density at the nucleus by a straight line that is fitted to the measured shifts of 7 sites. So few sites make the known error itself unsure, and five of them are complex ions, which we calculated in salts of our own choice.", "The remaining notes are on the crystal's structure and ground state.", "In r²SCAN, a gap as narrow as this crystal's is often half the real one, or less."]}, "run_times": {"this_property": ["r²SCAN single point with electric field gradients (16 atoms, 5×5×5 k-mesh): 18 s on 4 vCPUs (Intel Xeon).", "r²SCAN single point (16 atoms, 5×5×5 k-mesh): 21 s on 4 vCPUs (AMD EPYC).", "Together these used 2.6 vCPU-minutes."]}}